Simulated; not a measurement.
{"formula": "Y2MnTe4", "space_group": "Fd-3m", "property": "band gap and magnetic moments under pressure", "method": {"name": "r²SCAN+rVV10, from cells of slightly less and more volume with the shape and atoms relaxed, at 0 K", "program": "dft", "known_error": "In our tests of r²SCAN on nine mostly stiff crystals without moments, the gap's dE/d ln V was on average 1.0 eV from the measured one and its dE/dP 7 meV per GPa, though a soft crystal's error per GPa can be many times that, and those tests say nothing of a magnet's slopes."}, "notes": ["The slopes leave out spin–orbit coupling, which can change them.", "The remaining notes are on the crystal's structure and ground state.", "Without a U, the gap in r²SCAN+rVV10 of a compound with moments on an open d shell can be several times too narrow.", "With spin–orbit coupling a gap in r²SCAN+rVV10 is usually too narrow, so it needn't be nearer the real one than the gap without.", "r²SCAN+rVV10 can choose the wrong magnetic order, or give one to a crystal that really has none."], "caution": "The crystal's structure or ground state is in some doubt; see the notes after the results.", "structure": {"origin_choice": 2, "cell": {"a": 12.391}, "sites": [["Y", "16c", 0, 0, 0], ["Mn", "8b", 0.375, 0.375, 0.375], ["Te", "32e", 0.2476, 0.2476, 0.2476]], "relaxed_in": "r²SCAN+rVV10", "starting_structure": "a calculated one from the Alexandria database"}, "values": {"gap_slope_with_pressure_meV_per_GPa": -47.4, "gap_slope_with_log_volume_eV": 2.21, "least_direct_gap_slope_with_log_volume_eV": 2.21, "log_moment_slope_with_log_volume": 0.08, "hydrostatic_bulk_modulus_GPa": 46.6}, "ground_state": {"method": "r²SCAN+rVV10", "program": "dft", "energy_above_hull_meV_per_atom": 28, "band_gap_eV": 0.88, "band_gap_with_spin_orbit_eV": 0.65, "magnetic_order": "antiferromagnetic"}, "notes_on_the_results": {"notes": ["With 2% less and more volume (steps of 0.02 in ln V), and the shape and atoms relaxed, in the same magnetic order, the pressure changes by +0.97 and −0.89 GPa, which is a bulk modulus of 46.6 GPa.", "The r²SCAN+rVV10 gap changes by −46 meV when squeezed and by +43 meV when stretched, so dE/d ln V is 2.21 eV and dE/dP is −47.4 meV per GPa.", "The gap stays direct, so the least direct gap has nearly the same slope.", "The integral of the spin density's size, which is 0.72 μB per atom, changes by −0.16% when squeezed and by +0.15% when stretched, so d ln m/d ln V is 0.08.", "The remaining notes are on the crystal's structure and ground state.", "The ground state's band edges weren't searched for again with spin–orbit coupling, so its gap with that may be too wide."]}, "run_times": {"this_property": ["r²SCAN+rVV10 relaxation in a fixed cell, 6 runs (28 atoms, 36 k-points, spin-polarised): from 34 s (1 step) to 63 s (3 steps) on 16 vCPUs (AMD EPYC), summing to 5.1 min.", "r²SCAN+rVV10 single point with band energies, 3 runs (28 atoms, 36 k-points, bands at 19 k-points, spin-polarised): 34 to 46 s each on 16 vCPUs (AMD EPYC), summing to 2.0 min.", "Together these used 1.9 vCPU-hours."]}}